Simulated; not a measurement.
{"formula": "Rb2Li2HfO4", "space_group": "C2/m", "property": "band gap", "method": {"name": "HSE06, without phonons or spin–orbit coupling, but for the values that name the coupling", "program": "dft", "known_error": "In our tests on crystals other than halides to which it gave 4 to 6 eV, HSE06 missed 14 measured band gaps by 0.4 eV on average, nearly always too narrow, and 28 edges of absorption by as much, either way."}, "notes": ["The change that spin–orbit coupling makes to the gap is from HSE06 made self-consistent with it.", "Coordinates of k are in the reciprocal axes of the conventional cell."], "values": {"band_gap_eV": 5.38, "gap_type": "indirect", "valence_top_at": "zone-boundary point k = (1, 0, −0.5)", "conduction_bottom_at": "zone-boundary point k = (1, 0, 0)", "least_direct_gap_eV": 5.56, "least_direct_gap_at": "zone-boundary point k = (1, 0, 0)", "band_gap_with_spin_orbit_eV": 5.38, "least_direct_gap_with_spin_orbit_eV": 5.56}, "structure": {"cell": {"a": 12.175, "b": 3.311, "c": 6.484, "beta": 109.31}, "sites": [["Rb", "4i", 0.1418, 0, 0.5657], ["Li", "4i", 0.3187, 0, 0.0172], ["Hf", "2a", 0, 0, 0], ["O", "4i", 0.1819, 0, 0.1247], ["O", "4i", 0.4834, 0, 0.1998]], "relaxed_in": "r²SCAN", "starting_structure": "a calculated one from the Alexandria database"}, "ground_state": {"method": "r²SCAN", "program": "dft", "energy_above_hull_meV_per_atom": 24, "band_gap_eV": 4.35, "band_gap_with_spin_orbit_eV": 4.35, "magnetic_order": "none"}, "run_times": {"this_property": ["HSE06 single point with band energies, 2 runs (9 atoms): 12 s (36 k-points, bands at 1 k-point) and 13 s (48 k-points, bands at 5 k-points) on 16 vCPUs (Intel Xeon).", "HSE06+SOC single point with band energies (9 atoms, 36 k-points, bands at 1 k-point): 59 s on 16 vCPUs (Intel Xeon).", "Together these used 22 vCPU-minutes."]}}